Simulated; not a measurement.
{"formula": "C6H8CdN10O2", "space_group": "Fdd2", "property": "Bader charges", "method": {"name": "r²SCAN+rVV10, with Bader's analysis of the density", "program": "our DFT code", "known_error": "In our tests on over 100 crystals, our DFT code's and VASP's mean charges of an element differed by 0.01 e in the median, and by about 0.3 e at most, in perchlorates, where our DFT code's match a calculation with all the electrons."}, "notes": ["Sites are numbered by element in the order of the structure's list, and are given only where an element's atoms differ by 0.05 e or more.", "A Bader charge is not an oxidation state: in a salt it's usually smaller, and in an alloy it also counts how the atoms share the space.", "Our own script averages the atoms' charges, and gives any maximum of the density on a bond between two like atoms of a non-metal or metalloid to those atoms.", "The remaining notes are on the crystal's structure and ground state.", "The gap in r²SCAN+rVV10 is typically 20 to 30% too narrow, by our tests."], "structure": {"cell": {"a": 16.035, "b": 19.308, "c": 7.395}, "sites": [["Cd", "8a", 0, 0, 0.0002], ["C", "16b", 0.0366, 0.1427, 0.7757], ["C", "16b", 0.1039, 0.3611, 0.4036], ["C", "16b", 0.1019, 0.1931, 0.7161], ["O", "16b", 0.0487, 0.0796, 0.7772], ["N", "16b", 0.0226, 0.1285, 0.2523], ["N", "16b", 0.0359, 0.3275, 0.3334], ["N", "16b", 0.0642, 0.1854, 0.2701], ["N", "16b", 0.0724, 0.0799, 0.1791], ["N", "16b", 0.1074, 0.4267, 0.4586], ["H", "16b", 0.0418, 0.2743, 0.318], ["H", "16b", 0.0749, 0.2402, 0.6603], ["H", "16b", 0.1111, 0.4583, 0.0842], ["H", "16b", 0.1435, 0.1682, 0.62]], "relaxed_in": "r²SCAN+rVV10", "starting_structure": "a measured one from the Crystallography Open Database"}, "values": {"mean_charges_e": {"Cd": 1.36, "C": 1.0, "O": -1.24, "N": -0.64, "H": 0.19}, "charges_of_unlike_sites_e": {"C1": 1.49, "C2": 1.58, "C3": -0.05, "N1": -0.1, "N2": -1.38, "N3": -0.16, "N4": -0.77, "N5": -0.8, "H1": 0.53, "H2": 0.05, "H3": 0.08, "H4": 0.1}, "mean_basin_volumes_Å3": {"Cd": 15.3, "C": 7.2, "O": 17.9, "N": 13.2, "H": 5.4}}, "ground_state": {"method": "r²SCAN+rVV10", "program": "our DFT code", "energy_above_hull_meV_per_atom": 204, "magnetic_order": "none"}, "notes_on_the_results": {"notes": ["The basins leave out 6% of the cell, where the density is under 0.001 electrons per bohr³.", "The remaining notes are on the crystal's structure and ground state.", "Its volume ends 8% smaller and its cell's c ends 10% shorter than in the measured structure from which it began."]}, "run_times": {"this_property": ["Our DFT code, r²SCAN+rVV10 single point with Bader charges (54 atoms, 81 k-points): 34 s on 16 vCPUs (AMD EPYC)."]}}